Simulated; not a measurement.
{"formula": "RaMn(PO4)2", "space_group": "C2/m", "property": "band gap", "method": {"name": "HSE06, without phonons or spin–orbit coupling, but for the values that name the coupling", "program": "dft", "known_error": "In our tests on 44 magnetic insulators of 3d metals, HSE06 missed the measured gap, mostly an edge of absorption, by 0.7 eV on average, and was usually too wide."}, "notes": ["Whether the gap is direct is judged in the zone of the magnetic cell, which is twice as large as the crystal's primitive cell and folds its bands.", "Excitations within a partly filled d shell can absorb light far below this gap.", "That is with the moments along c, and is only an estimate, since a magnet's band edges may be other states in the two methods.", "The remaining notes are on the crystal's structure and ground state.", "Nearly all the compounds of Ra from which the hull is built are copies of like elements' compounds, so a missing competing phase is likelier than usual.", "r²SCAN+U can choose the wrong magnetic order, or give one to a crystal that really has none."], "values": {"band_gap_eV": 3.4, "gap_type": "indirect, but nearly direct", "least_direct_gap_eV": 3.41, "band_gap_with_spin_orbit_eV": 3.4, "sizes_of_the_largest_moments_within_atomic_spheres_μB": {"Mn": 2.57}}, "structure": {"cell": {"a": 8.04, "b": 5.138, "c": 7.878, "beta": 95.29}, "sites": [["Ra", "2a", 0, 0, 0], ["Mn", "2c", 0, 0, 0.5], ["P", "4i", 0.3705, 0, 0.6902], ["O", "4i", 0.2301, 0, 0.5466], ["O", "4i", 0.3201, 0, 0.8711], ["O", "8j", 0.0178, 0.2553, 0.3278]], "relaxed_in": "r²SCAN+U (U = 1.7 eV on Mn)", "starting_structure": "a guess, made by putting other elements into another crystal's structure, with its cell estimated from like compounds, by learned potentials and a fit to DFT's volumes"}, "ground_state": {"method": "r²SCAN+U", "program": "dft", "energy_above_hull_meV_per_atom": 0, "band_gap_eV": 2.2, "band_gap_with_spin_orbit_eV": 2.2, "magnetic_order": "antiferromagnetic"}, "notes_on_the_results": {"notes": ["Spin–orbit coupling doesn't change the gap in r²SCAN+U on this structure, and so is taken not to change HSE06's."]}, "run_times": {"this_property": ["HSE06 single point with band energies (24 atoms, 24 k-points, bands at 5 k-points, spin-polarised): 65 s on 32 vCPUs (Intel Xeon)."]}}